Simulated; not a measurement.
{"formula": "Cd3Te2Se", "space_group": "Cc", "property": "large polarons", "method": {"name": "r²SCAN+rVV10, by Fröhlich's model and Feynman's solution of it, from the band masses, the Born charges and the vibrations at Γ, with the response to a field in r²SCAN", "program": "dft", "known_error": "In our tests on six simple semiconductors and halides, the electrons' coupling lay within 20% of the value that follows from measurements in five (listed by Devreese, arXiv:cond-mat/0004497) and was half of it in CuCl (whose measured phonon we took from memory), and holes, edges of d or f bands and compounds of Pb, Bi or Po weren't tested."}, "notes": ["Spin–orbit coupling is left out. Where an edge is made of the levels of Te or Se, other than s levels, it can change that carrier's mass severalfold, and the other values change with the mass.", "Masses are in electron masses, at the polar phonons' energy from each band edge, and α is the Fröhlich coupling. The model leaves out short-range forces, which can trap a carrier whatever its α.", "The remaining notes are on the crystal's structure and ground state.", "Without spin–orbit coupling, a narrow gap in r²SCAN+rVV10 of a compound of Sb, Te, Hg or Tl can be too wide as well as too narrow.", "With spin–orbit coupling a gap in r²SCAN+rVV10 is usually too narrow, so it needn't be nearer the real one than the gap without."], "caution": "Some of these results are doubtful; see the notes after them.", "values": {"electron_frohlich_coupling": 0.313, "electron_polaron_binding_meV": 6.9, "electron_polaron_mass_m_e": 0.096, "hole_frohlich_coupling": 0.723, "hole_polaron_binding_meV": 16, "hole_polaron_mass_m_e": 0.59, "mean_longitudinal_polar_phonon_meV": 22}, "structure": {"cell": {"a": 7.808, "b": 13.531, "c": 7.801, "beta": 109.37}, "sites": [["Cd", "4a", 0, 0.0756, 0], ["Cd", "4a", 0.0038, 0.2404, 0.5182], ["Cd", "4a", 0.0236, 0.4164, 0.0196], ["Te", "4a", 0.3831, 0.0846, 0.1373], ["Te", "4a", 0.3844, 0.2533, 0.6368], ["Se", "4a", 0.3839, 0.42, 0.138]], "relaxed_in": "r²SCAN+rVV10", "starting_structure": "a calculated one from the Alexandria database"}, "ground_state": {"method": "r²SCAN+rVV10", "program": "dft", "energy_above_hull_meV_per_atom": 7, "magnetic_order": "none"}, "notes_on_the_results": {"notes": ["ε∞ is 7.24 and ε₀ is 10.4, and 1/ε∞ − 1/ε₀, as a mean over directions, is 0.0421. The longitudinal polar modes that screen most lie between 20 and 24 meV.", "Electrons, at Γ: the conductivity mass is 0.091, and α uses ⟨√m⟩² = 0.089. Summed over the polar modes, α is 0.31, and with a mean phonon of 22 meV the length √(ħ/2mω) is 44.0 Å. The polaron is bound by 6.9 meV, and its mass is 0.096.", "Holes, at Γ: the conductivity mass is 0.50, and α uses ⟨√m⟩² = 0.48, over 2 bands. Summed over the polar modes, α is 0.72, and with a mean phonon of 22 meV the length √(ħ/2mω) is 19.1 Å. The polaron is bound by 16.1 meV, and its mass is 0.59. With the band's anisotropy, the coupling adds to the polaron's mass, to first order, as α = 0.97 would in a round band. By direction and band, the masses run from about 0.11 to 1.8 or more, so one mass stands for them only roughly.", "Each band within 0.12 eV of an edge is calculated out to 0.4 Å⁻¹ from it, and interpolated smoothly between the calculated directions. The conductivity mass is from the carriers' mean squared speed in those bands, by Boltzmann's weights. Their kT is set to two fifths of the phonons' energy, so that a parabolic band's current would be carried at that energy.", "For the coupling and the range of masses, a band is taken as a parabola in each direction, which understates α and the polaron's mass where it flattens further out. Where it doesn't reach the phonons' energy, the parabola is fitted where it comes nearest to that, and is rough. In the coupling, a split-off band counts by its Boltzmann factor at 300 K, or is left out if it's over 0.04 eV away and flat in some direction. A polaron's mass is the conductivity mass times the factor that Feynman's whole solution gives for the ellipsoid that best fits its band.", "With so narrow a calculated gap, ε∞ and a light band's mass can be far off, and the polarons' values with them."]}, "run_times": {"this_property": ["r²SCAN+rVV10 finite-difference Γ-point phonons with their ground state (12 atoms, 4×4×4 k-mesh): 14 s on one H100 GPU.", "r²SCAN DFPT permittivity and Born charges with their ground state (12 atoms, 4×4×4 k-mesh, 6×6×6 k-mesh for the density and further k-points of its own for the field's response): 8.2 min on 16 vCPUs (Intel Xeon).", "r²SCAN+rVV10 single point with band energies (12 atoms, 3×3×3 k-mesh, bands at 105 k-points): 27 s on 16 vCPUs (AMD EPYC).", "r²SCAN+rVV10 single point with band energies (12 atoms, 3×3×3 k-mesh, bands at 169 k-points): 2.4 min on 4 vCPUs (Intel Xeon).", "Together these used 2.5 vCPU-hours and 14 s of an H100."]}}